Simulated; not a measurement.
{"formula": "C9H13Cl2NO2", "space_group": "P2_1", "property": "electric field gradients and quadrupole couplings", "method": {"name": "r²SCAN+rVV10", "program": "dft", "known_error": "In our tests on 74 crystals, 83 quadrupole couplings of various elements lay typically 10% from the measured ones, and within 25% four times in five, though small ones can be far off."}, "notes": ["The gradients are for atoms at rest. Vzz is the tensor's principal value of largest size. A coupling is the size of eQVzz/h, for the isotope's tabulated quadrupole moment Q (Stone, IAEA, INDC(NDS)-0833, 2021). A site's number counts its element's sites in the structure's order.", "Our tests had no ²H, and no ¹⁴N in a molecule. Where water or a CH₃, NH₃ or NH₄ group turns, a measured coupling is an average, and can be far smaller.", "The remaining notes are on the crystal's structure and ground state.", "In a crystal of molecules, the gap in r²SCAN+rVV10 was typically 35 to 45% narrower than by G₀W₀ in our tests."], "caution": "Some of these results are doubtful; see the notes after them.", "values": {"sites": {"C1": {"Vzz_1e21_V_per_m2": -0.67, "asymmetry": 0.89}, "C2": {"Vzz_1e21_V_per_m2": 3.46, "asymmetry": 0.24}, "C3": {"Vzz_1e21_V_per_m2": -0.58, "asymmetry": 0.51}, "C4": {"Vzz_1e21_V_per_m2": 0.77, "asymmetry": 0.8}, "C5": {"Vzz_1e21_V_per_m2": 3.4, "asymmetry": 0.27}, "C6": {"Vzz_1e21_V_per_m2": -3.77, "asymmetry": 0.65}, "C7": {"Vzz_1e21_V_per_m2": 2.43, "asymmetry": 0.4}, "C8": {"Vzz_1e21_V_per_m2": 4.88, "asymmetry": 0.34}, "C9": {"Vzz_1e21_V_per_m2": 1.12, "asymmetry": 0.35}, "H1": {"Vzz_1e21_V_per_m2": 2.71, "asymmetry": 0.02, "isotope": "2H", "quadrupole_coupling_size_MHz": 0.187, "highest_NQR_line_MHz": 0.142}, "H2": {"Vzz_1e21_V_per_m2": 2.71, "asymmetry": 0.0, "isotope": "2H", "quadrupole_coupling_size_MHz": 0.187, "highest_NQR_line_MHz": 0.14}, "H3": {"Vzz_1e21_V_per_m2": 2.75, "asymmetry": 0.02, "isotope": "2H", "quadrupole_coupling_size_MHz": 0.19, "highest_NQR_line_MHz": 0.144}, "H4": {"Vzz_1e21_V_per_m2": 2.79, "asymmetry": 0.1, "isotope": "2H", "quadrupole_coupling_size_MHz": 0.192, "highest_NQR_line_MHz": 0.149}, "H5": {"Vzz_1e21_V_per_m2": 2.6, "asymmetry": 0.06, "isotope": "2H", "quadrupole_coupling_size_MHz": 0.18, "highest_NQR_line_MHz": 0.138}, "H6": {"Vzz_1e21_V_per_m2": 2.66, "asymmetry": 0.02, "isotope": "2H", "quadrupole_coupling_size_MHz": 0.184, "highest_NQR_line_MHz": 0.139}, "H7": {"Vzz_1e21_V_per_m2": 2.7, "asymmetry": 0.03, "isotope": "2H", "quadrupole_coupling_size_MHz": 0.186, "highest_NQR_line_MHz": 0.141}, "H8": {"Vzz_1e21_V_per_m2": 2.78, "asymmetry": 0.01, "isotope": "2H", "quadrupole_coupling_size_MHz": 0.192, "highest_NQR_line_MHz": 0.145}, "H9": {"Vzz_1e21_V_per_m2": 2.76, "asymmetry": 0.05, "isotope": "2H", "quadrupole_coupling_size_MHz": 0.191, "highest_NQR_line_MHz": 0.145}, "H10": {"Vzz_1e21_V_per_m2": 2.81, "asymmetry": 0.03, "isotope": "2H", "quadrupole_coupling_size_MHz": 0.194, "highest_NQR_line_MHz": 0.147}, "H11": {"Vzz_1e21_V_per_m2": 2.63, "asymmetry": 0.05, "isotope": "2H", "quadrupole_coupling_size_MHz": 0.182, "highest_NQR_line_MHz": 0.139}, "H12": {"Vzz_1e21_V_per_m2": 2.77, "asymmetry": 0.04, "isotope": "2H", "quadrupole_coupling_size_MHz": 0.191, "highest_NQR_line_MHz": 0.146}, "H13": {"Vzz_1e21_V_per_m2": 2.58, "asymmetry": 0.03, "isotope": "2H", "quadrupole_coupling_size_MHz": 0.178, "highest_NQR_line_MHz": 0.135}, "O1": {"Vzz_1e21_V_per_m2": -17.6, "asymmetry": 0.36, "isotope": "17O", "quadrupole_coupling_size_MHz": 10.9, "highest_NQR_line_MHz": 3.19}, "O2": {"Vzz_1e21_V_per_m2": -14.2, "asymmetry": 0.33, "isotope": "17O", "quadrupole_coupling_size_MHz": 8.78, "highest_NQR_line_MHz": 2.58}, "N": {"Vzz_1e21_V_per_m2": -7.87, "asymmetry": 0.12, "isotope": "14N", "quadrupole_coupling_size_MHz": 3.89, "highest_NQR_line_MHz": 3.04}, "Cl1": {"Vzz_1e21_V_per_m2": 38.1, "asymmetry": 0.03, "Vzz_axis": "towards a neighbouring C", "isotope": "35Cl", "quadrupole_coupling_size_MHz": 75.3, "highest_NQR_line_MHz": 37.6}, "Cl2": {"Vzz_1e21_V_per_m2": 38.8, "asymmetry": 0.05, "Vzz_axis": "towards a neighbouring C", "isotope": "35Cl", "quadrupole_coupling_size_MHz": 76.6, "highest_NQR_line_MHz": 38.3}}}, "structure": {"cell": {"a": 5.832, "b": 10.449, "c": 8.443, "beta": 100.44}, "sites": [["C", "2a", 0.0626, 0, 0.1933], ["C", "2a", 0.1076, 0.8377, 0.4777], ["C", "2a", 0.1205, 0.3981, 0.7947], ["C", "2a", 0.1324, 0.3711, 0.6188], ["C", "2a", 0.297, 0.9576, 0.2891], ["C", "2a", 0.3372, 0.0008, 0.7444], ["C", "2a", 0.3841, 0.0192, 0.5698], ["C", "2a", 0.3873, 0.8655, 0.8209], ["C", "2a", 0.3978, 0.3021, 0.2139], ["H", "2a", 0.0125, 0.0917, 0.2406], ["H", "2a", 0.0734, 0.3105, 0.8525], ["H", "2a", 0.0796, 0.0153, 0.0681], ["H", "2a", 0.0974, 0.8252, 0.604], ["H", "2a", 0.1721, 0.7482, 0.435], ["H", "2a", 0.1986, 0.4556, 0.5649], ["H", "2a", 0.2516, 0.292, 0.6083], ["H", "2a", 0.2912, 0.4278, 0.86], ["H", "2a", 0.26, 0.3704, 0.224], ["H", "2a", 0.3364, 0.2319, 0.1206], ["H", "2a", 0.3483, 0.8663, 0.2421], ["H", "2a", 0.4342, 0.0273, 0.2855], ["H", "2a", 0.4441, 0.2522, 0.3298], ["O", "2a", 0.2578, 0.8194, 0.9019], ["O", "2a", 0.4886, 0.6068, 0.458], ["N", "2a", 0.2777, 0.9371, 0.458], ["Cl", "2a", 0.0453, 0.0493, 0.7454], ["Cl", "2a", 0.4704, 0.6021, 0.1222]], "relaxed_in": "r²SCAN+rVV10", "starting_structure": "a measured one from the Crystallography Open Database"}, "ground_state": {"method": "r²SCAN+rVV10", "program": "dft", "energy_above_hull_meV_per_atom": 234, "magnetic_order": "none"}, "notes_on_the_results": {"notes": ["By Löwdin's projections, Cl1's p orbital along the axis of Vzz holds 1.24 electrons, and the two across it 1.93 each on average; Cl2's p orbital along the axis of Vzz holds 1.22 electrons, and the two across it 1.93 each on average. These counts move charge from anions to cations, so they compare only between sites with like neighbours, and to about 0.03 electron. In our tests such counts followed large changes of a gradient, but not always those of about 10%.", "Where the asymmetry is near 1, Vzz's sign and axis say little."]}, "run_times": {"this_property": ["r²SCAN+rVV10 single point with electric field gradients (54 atoms, 84 k-points): 22 s on 16 vCPUs (AMD EPYC).", "r²SCAN+rVV10 single point (54 atoms, 84 k-points): 39 s on 16 vCPUs (AMD EPYC).", "Together these used 16 vCPU-minutes."]}}